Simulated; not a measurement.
{"formula": "Rb2K2ZnBi2", "space_group": "R-3m", "property": "effective masses", "method": {"name": "r²SCAN+rVV10 without spin–orbit coupling or phonons, as the bare bands' conductivity masses, averaged over each edge's carriers at 300 K", "program": "The DFT code and BoltzTraP2 26.3.1"}, "notes": ["A carrier's mass is the harmonic mean over directions.", "The distance to the next band is the least at one k-point, among the states within 0.1 eV of the edge.", "Spin–orbit coupling on its heavy atoms can change the masses markedly.", "Coordinates of k are in the reciprocal axes of the conventional cell.", "The remaining notes are on the crystal's structure and ground state.", "The ground state's two gaps alone don't show whether spin–orbit coupling has inverted the bands.", "Without spin–orbit coupling, the gap in r²SCAN+rVV10 of a compound of Pb, Bi or Po can be far wider than the real one, as it is in PbTe and Bi₂Te₃.", "With spin–orbit coupling a gap in r²SCAN+rVV10 is usually too narrow, unless the bands are inverted, so it needn't be nearer the real one than the gap without."], "caution": "Some of these results are doubtful; see the notes after them.", "values": {"electron_mass_mₑ": 0.22, "electron_masses_by_direction_mₑ": {"in the ab plane": 0.24, "along c": 0.19}, "electron_density_of_states_mass_mₑ": 0.21, "effective_density_of_conduction_states_at_300_K_per_cm3": 2.4e+18, "conduction_bottom_at": "Γ", "distance_to_the_next_conduction_band_eV": 1.68, "hole_mass_mₑ": 2.3, "hole_masses_by_direction_mₑ": {"in the ab plane": 2.0, "along c": 3.3}, "hole_density_of_states_mass_mₑ": 6.1, "effective_density_of_valence_states_at_300_K_per_cm3": 3.8e+20, "valence_top_at": "zone-boundary point k = (0, 0.5, 1)", "distance_to_the_next_valence_band_eV": 0.0}, "structure": {"cell": {"a": 6.179, "c": 29.018}, "sites": [["Rb", "6c", 0, 0, 0.3759], ["K", "6c", 0, 0, 0.2092], ["Zn", "3a", 0, 0, 0], ["Bi", "6c", 0, 0, 0.0877]], "relaxed_in": "r²SCAN+rVV10", "starting_structure": "a calculated one from the Open Quantum Materials Database"}, "ground_state": {"method": "r²SCAN+rVV10", "program": "dft", "energy_above_hull_meV_per_atom": 11, "magnetic_order": "none"}, "notes_on_the_results": {"notes": ["Spin–orbit coupling may invert these bands, which would make these masses false.", "With spin–orbit coupling the valence top is at Γ, so the holes' masses may differ from these."], "on_the_method": {"known_error": "Spin–orbit coupling takes much of this crystal's gap, so these masses can be far off, which our tests don't cover."}}, "run_times": {"this_property": ["r²SCAN+rVV10 single point with band energies (7 atoms, 108 k-points, bands at 28 k-points): 8 s on 4 vCPUs (AMD EPYC).", "r²SCAN+rVV10 single point with band energies, 5 runs (7 atoms, 108 k-points): from 7 s (bands at 226 k-points) to 14 s (bands at 320 k-points) on 16 vCPUs, summing to 46 s.", "BoltzTraP2, band interpolation and Boltzmann transport (7 atoms, 4 bands, 448 irreducible k-points): 24 s on 4 vCPUs (AMD EPYC).", "Together these used 14 vCPU-minutes."]}}